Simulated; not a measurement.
{"formula": "K2LiAsF6", "space_group": "Fm-3m", "property": "relaxed structure and formation energy", "method": {"name": "r²SCAN", "program": "dft", "known_error": "On oxides and halides in our tests, it missed measured formation enthalpies by 0.07 eV per atom and volumes by 1% on average. Its competing phases and elements may have used any of our builds. Put on one zero, their energies agreed within 0.13 meV per atom in nine of ten, but about one magnetic run in fifty ended in another state."}, "notes": ["The hull is built from a list of measured and predicted phases of these elements, in the same method. Most of those were relaxed by a learned potential and then loosely by DFT, which in a few left the potential's cell as it was.", "The formation energy is relative to bcc K, bcc Li, black As (not its usual form) and F₂ molecules.", "Our list of phases has no other structure of this formula, so none was compared.", "The relaxed crystal is itself among the listed phases, one from the Materials Project.", "The gap of a halide in r²SCAN is typically 25 to 35% too narrow, by our tests."], "structure": {"cell": {"a": 8.173}, "sites": [["K", "8c", 0.25, 0.25, 0.25], ["Li", "4a", 0, 0, 0], ["As", "4b", 0.5, 0.5, 0.5], ["F", "24e", 0.2492, 0, 0]], "relaxed_in": "r²SCAN", "before_relaxation": {"source": "a calculated one from the Open Quantum Materials Database", "space_group": "I4/m", "cell": {"a": 5.661, "c": 8.076}, "sites": [["K", "4d", 0, 0.5, 0.25], ["Li", "2a", 0, 0, 0], ["As", "2b", 0, 0, 0.5], ["F", "4e", 0, 0, 0.2468], ["F", "8h", 0.2238, 0.2684, 0]]}}, "values": {"formation_energy_eV_per_atom": -2.713, "energy_above_hull_meV_per_atom": 76, "cohesive_energy_eV_per_atom": 3.86, "band_gap_eV": 5.0, "gap_is_direct": false, "least_direct_gap_eV": 5.31, "density_g_per_cm3": 3.33, "volume_Å3_per_atom": 13.65, "magnetic_order": "none", "dimensions_of_bonding": 3, "is_polar": false, "nearest_neighbours_Å": {"Li–F": 2.04, "As–F": 2.05, "K–F": 2.89}, "neighbours": {"K": "12 F at 2.89 Å [KF₁₂ cuboctahedron]", "Li": "6 F at 2.04 Å [LiF₆ octahedron]", "As": "6 F at 2.05 Å [AsF₆ octahedron]", "F": "1 Li at 2.04 Å, 1 As at 2.05 Å and 4 K at 2.89 Å"}, "shortest_distances_of_other_pairs_Å": {"K–Li": 3.54}, "lowest_mixture_of_other_formulas": [{"formula": "K2AsF5", "space_group": "Cmcm", "share_of_atoms": 0.8, "formation_energy_eV_per_atom": -2.694, "structure_is_by_analogy": true}, {"formula": "LiF", "space_group": "Fm-3m", "share_of_atoms": 0.2, "formation_energy_eV_per_atom": -3.171, "structure_is_from": "the Materials Project"}], "energy_above_that_mixture_meV_per_atom": 76}, "notes_on_the_results": {"notes": ["DFT reaches this structure both by itself and after a learned potential has taken the relaxation's first steps. No distortion of lower symmetry was looked for, except any that an order of spins or orbitals brings, so the crystal may be unstable against one.", "The crystal's relaxation began in space group I4/m with 10 atoms in the primitive cell, and ended within 0.03 Å of the higher symmetry of space group Fm-3m.", "Through its 6 F, Li shares corners with 6 As. Through its 6 F, As shares corners with 6 Li. That count leaves out K.", "No moments survive from a start with parallel spins.", "The band gap is indirect, from X to a point near k = (0.33, 0.33, 0.33). The least direct gap lies at L. Here k is in the reciprocal axes of the conventional cell."]}, "run_times": {"relaxation_and_ground_state": ["The learned potential PET-MAD, first guess at the structure, which DFT may not use (10 atoms): 14 s on 4 vCPUs (AMD EPYC).", "r²SCAN single point, 2 runs (10 atoms, 4×4×4 k-mesh, spin-polarised): 9 s each on 4 vCPUs (Intel Xeon).", "r²SCAN relaxation, 2 runs (10 atoms, 4×4×4 k-mesh): 9 s (5 steps) and 14 s (6 steps) on 4 vCPUs (Intel Xeon).", "r²SCAN relaxation (10 atoms, 300 k-points, 2 steps): 4 s on 16 vCPUs (AMD EPYC).", "r²SCAN single point with band energies, 3 runs (10 atoms, 4×4×4 k-mesh): from 10 s (bands at 15 k-points) to 12 s (bands at 76 k-points) on 4 vCPUs (Intel Xeon), summing to 33 s.", "Together these used 6.9 vCPU-minutes."]}}